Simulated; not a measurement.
{"property": "binding of a point defect to a dislocation", "host": "GaN", "host_structure": "wurtzite", "dislocation": "perfect basal screw dislocation", "burgers_vector": "1/3⟨11-20⟩, 3.18 Å long", "line": "⟨11-20⟩", "form": "shuffle set, in the middle of a six-membered ring (rings as seen along the line)", "defect": "Ge in place of Ga", "series": ["Substitutes for Ga, and its vacancy, at the perfect basal screw dislocation (shuffle set) in GaN, by defect", "Ge in place of Ga at the dislocations of GaN, by dislocation"], "definition": "The defect's energy in the perfect crystal less that at its best place found at the core, each over the same cell without it, so that a positive value means attraction. The defect is defined by the atoms added and removed, and may take any shape. The main value has the Fermi level at the middle of each method's own gap, and on each side the charge that HSE06 makes stable there, among those found. The cores' own bands keep their filling.", "cell": "A periodic cell of 576 atoms, 12.7 Å long along the line, has two straight dislocations of opposite sign. Each lies 16 Å from the nearest other, and the cell was strained to cancel its mean stress, except along the line. They were begun undissociated, and the cell is too small for widely split partials. One dislocation takes the defect.", "method": "Plane-wave PAW DFT in our DFT code, at 0 K, with no vibrations or spin–orbit coupling. Every run has a cutoff of 330 eV (the middle of its fade, and below the program's default for many elements) and Gaussian smearing of 0.01 eV. r²SCAN relaxed the structures, at its own lattice. The values in HSE06 and a dielectric-dependent r²SCAN hybrid (18.4% exact exchange, which is 1/ε∞ in r²SCAN) are single points on those. Each supercell's energy follows our DFT code's search for lower electronic states, magnetic ones included. The reference is a perfect supercell of 576 atoms with the same length along the line. Forces are under 0.02 eV/Å, at the k-point (¼, ¼, ¼). Charged cells have Kumagai and Oba's correction, with r²SCAN's static permittivity (a mean of 9.9), and the two cells are aligned by the potential at the atoms farthest from the cores. A charge counts only where our own test finds its carriers bound to the defect, and not spread through the cell or along a core. A carrier that only a hybrid's own relaxation would trap is missed.", "search": "At the core the learned potential PET-MAD made 57 relaxations, from unlike sites and from random leaps. At each charge of the main search another learned potential relaxed 34 starts. DFT relaxed 17 structures: the lowest of those and some sites picked for their strain or bonding, and at other charges its own lowest and some with a bond opened. The perfect crystal was searched likewise, with 3 in DFT.", "known_errors": "This kind of calculation missed its small check against measurements. In Si, r²SCAN binds neutral O 44% and neutral B 90% more strongly than measured, and neutral Au 53% more weakly, though measurements average over sites. A weaker check of sites, mostly against images of nitride alloys, passed with 9 of 10: in eight cases in GaN, AlN and diamond (four from one experiment) r²SCAN puts the solute on the observed side of the core, as its size alone would, and in GaN it picks the dislocation that gathers more Al, but not the one that gathers more Mg. Binding energies in other hosts, and the charge levels, are unchecked. In 15 repeats, a cell with 1.8 times the atoms changed r²SCAN's binding by 0.025 eV (3%) on average, and by up to 0.08 eV (20%) for a charged dopant in GaAs. In 5, a longer line changed it by 0.016 eV (1%) on average. In 29 random cases, two searches from different seeds, one twice as wide and neither with exchanges of atoms, gave main values within 0.05 eV in 25. For a vacancy and an interstitial in SiC they differed by 0.6 and 0.7 eV (19 and 66%). In 6 cases the energy at some charge differed by over 0.1 eV, so the other charges and the levels are less sure. On 67 bindings in 14 semiconductors, r²SCAN in VASP differed by 0.024 eV (2%) on average, and at most by 0.18 eV (43%), for Cu in InP. That leaves out five in which VASP ended in another spin state, and those in which it gave no value. In 58 tests of r²SCAN, PBEsol and RPBE on small cells, these settings gave forces within 0.5% of those at 600 eV with the default cores.", "charge": {"at_the_core": 1, "in_the_perfect_crystal": 1}, "binding_energy_eV": {"r²SCAN": 0.1, "HSE06": 0.09, "dielectric-dependent r²SCAN hybrid": 0.1}, "agreement": "All find attraction. They span 0.01 eV, or 10% of their mean size.", "by_charge": {"+1": {"r²SCAN at the core": "4 N at 1.86–1.92 Å, 0.0 μB", "r²SCAN in the perfect crystal": "4 N at 1.88–1.89 Å, 0.0 μB", "binding_eV": {"r²SCAN": 0.1, "HSE06": 0.09}}, "0": {"r²SCAN at the core": "3 N at 1.75–1.91 Å, 1.0 μB, and metastable, as freeing carriers to a band gains 0.25 eV", "r²SCAN in the perfect crystal": "leaves electrons in a band"}, "−1": {"r²SCAN at the core": "3 N at 1.76–1.99 Å, 0.0 μB", "r²SCAN in the perfect crystal": "leaves electrons in a band"}, "−3": {"r²SCAN at the core": "leaves electrons in a band", "r²SCAN in the perfect crystal": "not calculated"}}, "charge_levels": {"about": "Transitions between the charges that count, in eV above the perfect crystal's valence edge, so with no shallow, hydrogen-like ones. HSE06 has only the charges that r²SCAN makes stable in or near its gap, at the core or in the crystal. The core's are given only within the window in which the clean core stays neutral, as judged by the clean array's bands and by opening a bond to trap two carriers, with like trials of one. Here it's narrowed by a deeper trap, which separate runs found by relaxing a guest's charged form without the guest.", "r²SCAN": {"crystal's_gap": 2.37, "in_the_perfect_crystal": "none found", "window": [0.16, 2.15], "at_the_core": {"+1/−1": 2.08}, "binding_eV_with_the_Fermi_level_at_the_window's_ends": [0.1, 0.23]}, "HSE06": {"crystal's_gap": 3.21, "in_the_perfect_crystal": "none found", "window": [0.24, 2.98], "at_the_core": {"+1/−1": 2.65}, "binding_eV_with_the_Fermi_level_at_the_window's_ends": [0.09, 0.75]}}, "by_place": {"about": "r²SCAN's binding at each unlike place that it relaxed, with the charge +1 there and in the perfect crystal.", "columns": ["x from the core's middle (Å)", "y", "the clean site's volume (% over the crystal's)", "nearest atoms", "binding (eV)"], "rows": [[-3.6, 1.8, 0.1, "4 N at 1.86–1.92 Å", 0.1], [2.0, -3.4, -0.1, "4 N at 1.86–1.92 Å", 0.07], [-0.8, -3.4, 0.8, "4 N at 1.88–1.91 Å", 0.06], [7.5, -8.6, 0.0, "4 N at 1.88 Å", 0.01, "between the dislocations"], [2.0, 1.8, -0.8, "4 N at 1.89–1.90 Å", -0.04], [-1.8, -0.8, 0.2, "4 N at 1.83–2.03 Å", -0.12], [-0.8, 1.8, 2.1, "4 N at 1.83–2.02 Å", -0.18], [1.0, -0.8, 2.1, "4 N at 1.90–1.97 Å", -0.25]]}, "structures_in_r²SCAN": {"about": "Of the main states. Atoms are given in Å from the guest, with z along the line, and at the core y normal to (0001). The crystal's nearest neighbours are 1.95 Å apart. A Löwdin charge depends on its basis, and suits only a comparison of the two places.", "clean_core": {"period_ang": 3.18, "in_6.37_ang_of_line": {"rings_of_3_4_5_or_7_atoms": {}, "atoms_without_their_four_usual_neighbours": {}}, "shortest_and_longest_bonds_ang": {"Ga–N": [1.9, 2.14]}, "least_and_greatest_bond_angle_deg": [91, 130]}, "at_the_core": {"ang_from_the_core's_middle": 4.0, "clean_site's_Voronoi_volume_percent_over_the_crystal's": 0.1, "clean_site's_neighbours": {"N": 4}, "electron's_potential_energy_at_the_clean_site_over_the_far_atoms'_eV": 0.03, "nearest_atoms": "4 N at 1.86–1.92 Å", "ang_off_its_site": 0.01, "host_atoms_that_moved_over_0.3_bonds": 0, "Lowdin_charge_e": 1.25, "moment_added_to_the_cell_muB": 0.0, "charge_correction_eV": 0.09, "atoms": ["Ge 0.00 0.00 0.00", "N 1.73 -0.66 -0.15", "N -0.91 -0.63 -1.49", "N 0.02 1.89 -0.15", "N -0.91 -0.61 1.58", "Ga -0.89 -2.62 -1.18", "Ga 2.82 -0.01 1.30", "Ga -0.92 2.60 1.46", "Ga -2.78 0.01 -1.50", "Ga 0.01 0.01 3.19", "Ga 0.02 0.02 -3.20", "Ga 1.89 2.57 -0.35", "Ga -2.77 0.01 1.67", "Ga 1.85 -2.60 0.56", "Ga -0.91 2.59 -1.76", "N 0.04 -3.25 0.46", "Ga -0.89 -2.60 2.00", "Ga 2.85 0.01 -1.96"]}, "in_the_perfect_crystal": {"nearest_atoms": "4 N at 1.88–1.89 Å", "ang_off_its_site": 0.0, "host_atoms_that_moved_over_0.3_bonds": 0, "Lowdin_charge_e": 1.26, "moment_added_to_the_cell_muB": 0.0, "charge_correction_eV": 0.1, "atoms": ["Ge 0.00 0.00 0.00", "N 1.77 -0.62 0.00", "N -0.89 -0.62 -1.54", "N -0.89 -0.62 1.54", "N 0.00 1.89 0.00", "Ga -0.93 2.60 -1.61", "Ga -0.93 2.60 1.61", "Ga 1.86 2.60 0.00", "Ga -0.92 -2.62 1.59", "Ga 1.83 -2.62 0.00", "Ga -0.92 -2.62 -1.59", "Ga 2.76 0.01 -1.61", "Ga 0.01 0.01 -3.20", "Ga 2.76 0.01 1.61", "Ga -2.78 0.01 1.59", "Ga 0.01 0.01 3.20", "Ga -2.78 0.01 -1.59", "N 0.00 -3.23 0.00"]}}, "run_times": ["r²SCAN relaxation of the host alone in the dipole's cell, with a search for lower electronic states, in our DFT code (576 atoms): 417 s on 32 vCPUs (AMD EPYC).", "a search of a defect's sites and shapes, with the learned potential PET-MAD, 2 runs (576 atoms): 281 to 300 s each on 16 vCPUs (AMD EPYC).", "r²SCAN relaxation of the defect in the dipole's cell, with a search for lower electronic states, in our DFT code, 17 runs (576 atoms): 29 to 63 s each on one H100.", "relaxations with a learned potential, and not DFT, 7 runs (576 atoms): 4 to 10 s each on one shared H100.", "r²SCAN relaxation of the host after the guest has left, in the dipole's cell, with a search for lower electronic states, in our DFT code, 3 runs (576 atoms): 33 to 36 s each on one H100.", "r²SCAN relaxation of the host after the guest has left, in the dipole's cell, with a search for lower electronic states, in our DFT code (576 atoms): 1,150 s on 32 vCPUs (Intel Xeon).", "HSE06 single point of the defect in the dipole's cell, with a search for lower electronic states, in our DFT code (576 atoms): 2,149 s on 60 vCPUs (AMD EPYC).", "HSE06 single point of the host alone in the dipole's cell, with a search for lower electronic states, in our DFT code (576 atoms): 57 s on one H200.", "HSE06 single point of the defect in the dipole's cell, with a search for lower electronic states, in our DFT code (576 atoms): 62 s on one H100.", "r²SCAN relaxation of carriers that the clean core traps, in the dipole's cell, with a search for lower electronic states, in our DFT code, 4 runs (576 atoms): 450 to 2,179 s each on 32 vCPUs (AMD EPYC, Intel Xeon).", "dielectric-dependent r²SCAN hybrid single point of the defect in the dipole's cell, with a search for lower electronic states, in our DFT code (576 atoms): 77 s on one H100.", "dielectric-dependent r²SCAN hybrid single point of the host alone in the dipole's cell, with a search for lower electronic states, in our DFT code (576 atoms): 71 s on one H200.", "r²SCAN relaxation of the host alone in the perfect supercell, with a search for lower electronic states, in our DFT code (576 atoms): 513 s on 32 vCPUs (AMD EPYC).", "r²SCAN relaxation of the defect in the perfect supercell, with a search for lower electronic states, in our DFT code, 3 runs (576 atoms): 29 to 36 s each on one H100.", "HSE06 single point of the defect in the perfect supercell, with a search for lower electronic states, in our DFT code (576 atoms): 62 s on one H100.", "HSE06 single point of the host alone in the perfect supercell, with a search for lower electronic states, in our DFT code (576 atoms): 57 s on one H200.", "dielectric-dependent r²SCAN hybrid single point of the defect in the perfect supercell, with a search for lower electronic states, in our DFT code (576 atoms): 77 s on one H100.", "dielectric-dependent r²SCAN hybrid single point of the host alone in the perfect supercell, with a search for lower electronic states, in our DFT code (576 atoms): 70 s on one H200."]}